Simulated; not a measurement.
{"formula": "NaMgRhF6", "space_group": "P-31c", "property": "band gap", "method": {"name": "HSE06, without phonons or spin–orbit coupling, but for the values that name the coupling", "program": "dft", "known_error": "In our tests on 13 compounds of Ru, Rh or Os without moments, to which it gave under 2.3 eV, HSE06's gap was always wider than the measured one, by 0.35 eV on average."}, "notes": ["If this gap lies between the filled and the empty d levels of Rh, excitations within that shell can absorb light far below it.", "HSE06's band edges were sought on its k-mesh, at points where the ground state's bands lie at or near their edges, and where its own levels pointed to a narrower gap. So a place that symmetry doesn't fix is usually taken from those bands, and is only rough.", "Coordinates of k are in the reciprocal axes of the conventional cell."], "values": {"band_gap_eV": 4.73, "gap_type": "direct", "valence_top_at": "near k = (0.5, 0, 0.27)", "conduction_bottom_at": "near k = (0.5, 0, 0.27)", "least_direct_gap_eV": 4.73, "band_gap_with_spin_orbit_eV": 4.66}, "structure": {"cell": {"a": 5.221, "c": 9.67}, "sites": [["Na", "2b", 0, 0, 0], ["Mg", "2c", "1/3", "2/3", 0.25], ["Rh", "2d", "2/3", "1/3", 0.25], ["F", "12i", 0.0012, 0.3551, 0.6407]], "relaxed_in": "r²SCAN", "starting_structure": "a calculated one from the Alexandria database"}, "ground_state": {"method": "r²SCAN", "program": "dft", "energy_above_hull_meV_per_atom": 8, "band_gap_eV": 2.81, "magnetic_order": "none"}, "notes_on_the_results": {"notes": ["The conduction bands are as low at M, to within 0.01 eV.", "The gap with spin–orbit coupling is HSE06's, less the 0.07 eV that the coupling takes from the gap in r²SCAN on this structure."]}, "run_times": {"this_property": ["HSE06 single point with band energies (18 atoms, 48 k-points, bands at 6 k-points): 16 s on 16 vCPUs (AMD EPYC).", "r²SCAN+SOC single point with band energies (18 atoms, 48 k-points, with a search for the band edges over many further k-points): 13 s on 16 vCPUs (Intel Xeon).", "Together these used 7.7 vCPU-minutes.", "Of these, the runs added for a study of the band edges with spin–orbit coupling (methods run: r²SCAN+SOC) used 3.5 vCPU-minutes.", "A calculation may also rest on runs that weren't added for it."]}}